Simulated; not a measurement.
{"reaction": "BiMe2 → BiMe + Me", "what": "Loss of Me from dimethylbismuth as a radical, in the gas", "ligands": {"Me": "methyl"}, "about": "Each species is calculated as one uncharged molecule in vacuum, in its lowest form found, whatever its form in a real solid, liquid or vapour. Molecules are chosen to fill series, and some have never been made.", "series": ["Loss of Me from MMe2 as a radical, in the gas", "Loss of X from BiX2 as a radical, in the gas", "Loss of Me from BiMeₙ as a radical, in the gas"], "method": {"program": "The DFT code, in Gaussian basis sets, with all electrons and scalar relativity (X2C).", "structures": "Shapes, conformers and spins were searched with the learned potential OrbMol-v2. The lowest few of each spin were then relaxed in PBE0-D3(BJ), which also gave the harmonic vibrations. That used x2c-TZVPPall on C and H, and the energies' basis on other atoms.", "energies": "Single points on those structures, each with a search for lower electronic states, in x2c-TZVPPall (quadruple zeta from K on) with added diffuse functions, and with no counterpoise correction. Open shells are unrestricted, and so is a singlet where that lowers it. Each species has the spin that is lowest in ωB97M-V, which is the main method. ωB97M(2) is a double hybrid.", "CCSD(T)": "On restricted Hartree–Fock orbitals, in x2c-TZVPPall, plus MP2's change on going to x2c-QZVPPall with added diffuse functions. Hf to Hg instead have cc-pwCVTZ-PP and cc-pwCVQZ-PP, with core potentials. The valence is correlated, with any shells just under it, and the rest is frozen. It isn't extrapolated to a complete basis.", "thermal_terms": "An ideal gas at 1 bar, of rigid rotors with PBE0-D3(BJ)'s unscaled harmonic vibrations. The entropy of modes under about 100 cm⁻¹ is damped by Grimme's formula. Only one conformer counts, so entropies and free energies of floppy molecules are rough. All the methods share these terms, and the spin–orbit shift.", "charges_and_bond_orders": "Intrinsic charges and spin populations come from the DFT code's own form of intrinsic atomic orbitals, and bond orders are Wiberg–Mayer indices in similar orbitals.", "spin_orbit_coupling": "Its shift is that of self-consistent two-component PBE0, in a triple-zeta basis with spin–orbit core potentials on heavy atoms. A light degenerate radical has its first-order lowering instead, and a free F, Cl or Br atom has its hydride's shift plus that lowering (an atom's from the DFT code's built-in PBE atom)."}, "check_against_measurements": "This reaction counts as unchecked, as the check had too few cases like it. On 36 measured main-group bond enthalpies (nearly all to H, halogens or alkyls, and none of them to Ga or In), ωB97M-V is off by a mean of 10 kJ/mol (3.1%), and passes the marks that were set beforehand.", "check_of_the_search": "Of 139 random reactions that were searched again, with 2.5 times the effort and other random starts, 0 of 263 species and 2 of 32 saddles came out over 4 kJ/mol lower. The largest fall in a barrier was 41 kJ/mol (13%). The reaction enthalpies moved by a mean of 0.1 kJ/mol (0.04%). That leaves out 1 whose repeat hadn't ended.", "products_less_reactants": {"enthalpy_at_298_K_kJ_per_mol": {"ωB97M-V": 168.5, "PBE0-D3(BJ)": 166.0, "r²SCAN-D4": 150.4, "ωB97M(2)": 170.6, "CCSD(T)": 164.4}, "agreement": "The 5 values agree on its sign. They span 20 kJ/mol, or 12% of ωB97M-V's.", "its_parts_kJ_per_mol": {"ωB97M-V electronic energy": 216.3, "spin–orbit shift": -35.3, "PBE0-D3(BJ) zero-point energy": -16.2, "heating to 298 K": 3.7}, "PBE0-D3(BJ)_entropy_at_298_K_J_per_mol_K": 134, "ωB97M-V_Gibbs_energy_at_1_bar_kJ_per_mol": {"298 K": 129, "500 K": 100, "700 K": 72}, "D3(BJ)_dispersion's_part_of_PBE0's_value_kJ_per_mol": 6.6}, "the_broken_bond_in_PBE0-D3(BJ)": {"ligand": "Me", "distances_Å": {"Bi–C": 2.254}, "bond_order": 0.97, "relaxed_force_constant_N_per_m": 180, "ligand's_intrinsic_charge_e": -0.23, "ligand's_Bader_charge_e": -0.31, "electronic_energy_to_part_the_unrelaxed_fragments_kJ_per_mol": 242, "their_relaxation_afterwards_kJ_per_mol": {"the rest": 0, "the ligand": -28}}, "ceilings_on_the_rate": {"method": "A rough ceiling, as no path was searched: the equilibrium constant, times the rate at which the two products would rejoin if every collision of hard spheres 5 Å across did so, and at most kT/h. A barrier to rejoining, a change of spin or the need to line up makes the real rate lower, perhaps by powers of ten. It's the forward rate alone, in the high-pressure limit, so a small molecule at a reactor's pressure can be far slower, and a surface far faster. The rates aren't checked against measurements, and an error of 10 kJ/mol changes one 8-fold at 300 °C. The methods share their entropies, whose error can be tenfold too, and isn't in the spread.", "200 °C": {"log10_of_the_rate_per_s": {"ωB97M-V": -1.5, "PBE0-D3(BJ)": -1.2, "r²SCAN-D4": 0.5, "ωB97M(2)": -1.7, "CCSD(T)": -1.0}, "spread_across_methods_in_powers_of_ten": 2.2, "in_ωB97M-V": {"set_by": "the products' parting", "ΔH_kJ_per_mol": 168, "log10_of_the_prefactor_of_exp(−ΔH/RT)_per_s": 17.1}}, "300 °C": {"log10_of_the_rate_per_s": {"ωB97M-V": 1.8, "PBE0-D3(BJ)": 2.0, "r²SCAN-D4": 3.4, "ωB97M(2)": 1.6, "CCSD(T)": 2.1}, "spread_across_methods_in_powers_of_ten": 1.8, "in_ωB97M-V": {"set_by": "the products' parting", "ΔH_kJ_per_mol": 167, "log10_of_the_prefactor_of_exp(−ΔH/RT)_per_s": 17.0}}, "400 °C": {"log10_of_the_rate_per_s": {"ωB97M-V": 4.0, "PBE0-D3(BJ)": 4.2, "r²SCAN-D4": 5.4, "ωB97M(2)": 3.9, "CCSD(T)": 4.4}, "spread_across_methods_in_powers_of_ten": 1.6, "in_ωB97M-V": {"set_by": "the products' parting", "ΔH_kJ_per_mol": 166, "log10_of_the_prefactor_of_exp(−ΔH/RT)_per_s": 17.0}}}, "species": [{"species": "BiMe2", "name": "dimethylbismuth", "formula": "C2H6Bi", "spin": "doublet", "⟨S²⟩_in_ωB97M-V": 0.753, "starts_relaxed": {"by the learned potential": 16, "by DFT, until clearly higher": 1}, "in_PBE0-D3(BJ)": {"bonds_to_the_centre": [{"ligand": "Me", "count": 2, "distances_Å": {"Bi–C": 2.253}, "bond_order": 0.97, "relaxed_force_constant_N_per_m": 180, "ligand's_intrinsic_charge_e": -0.23}], "angles_degrees": {"C–Bi–C": [92]}, "centre's_charge_e": {"intrinsic": 0.46, "Bader": 0.62}, "centre's_intrinsic_spin_population": 1.03, "dipole_moment_D": 0.12, "highest_filled_level_eV": -5.34, "orbital_gap_eV": 3.03, "zero_point_energy_kJ_per_mol": 186.1, "entropy_at_298_K_J_per_mol_K": 333, "strongest_harmonic_infrared_bands_[cm⁻¹,km/mol]": [[478, 44], [803, 18], [1453, 11], [3060, 27], [3169, 14]], "atoms_Å": "Bi 0.000 0.000 0.000; C 0.480 -0.952 -1.985; H -0.381 -0.852 -2.646; H 0.712 -2.006 -1.841; H 1.336 -0.442 -2.425; C -0.292 2.024 -0.948; H -1.078 1.960 -1.699; H 0.639 2.332 -1.423; H -0.571 2.747 -0.183"}}, {"species": "BiMe", "name": "methylbismuth", "formula": "CH3Bi", "spin": "triplet", "⟨S²⟩_in_ωB97M-V": 2.005, "spins_tried": ["singlet", "triplet"], "starts_relaxed": {"by the learned potential": 34, "by DFT, until clearly higher": 6}, "in_PBE0-D3(BJ)": {"bonds_to_the_centre": [{"ligand": "Me", "count": 1, "distances_Å": {"Bi–C": 2.258}, "bond_order": 0.99, "relaxed_force_constant_N_per_m": 176, "ligand's_intrinsic_charge_e": -0.21}], "centre's_charge_e": {"intrinsic": 0.21, "Bader": 0.29}, "centre's_intrinsic_spin_population": 2.03, "dipole_moment_D": 0.28, "highest_filled_level_eV": -5.74, "orbital_gap_eV": 3.37, "zero_point_energy_kJ_per_mol": 91.7, "entropy_at_298_K_J_per_mol_K": 272, "strongest_harmonic_infrared_bands_[cm⁻¹,km/mol]": [[474, 22], [696, 9], [1444, 10], [3062, 9], [3165, 6]], "atoms_Å": "Bi 0.000 0.000 0.000; C 2.072 -0.420 0.793; H 2.520 -1.228 0.216; H 2.003 -0.712 1.840; H 2.680 0.478 0.702"}}, {"species": "Me", "name": "methyl radical", "formula": "CH3", "smiles": "[CH3]", "spin": "doublet", "⟨S²⟩_in_ωB97M-V": 0.753}], "run_times": ["search over shapes, conformers and spins, with the learned potential OrbMol-v2, 3 runs (4 to 9 atoms): 14 to 22 s each on 4 vCPUs (AMD EPYC).", "PBE0-D3(BJ) relaxations and vibrations, in the DFT code, 3 runs (4 to 9 atoms): 14 to 316 s each on 4 vCPUs (AMD EPYC, Intel Xeon).", "single points in four functionals, with PBE0's charges and bond orders, in the DFT code, 3 runs (4 to 9 atoms): 15 to 63 s each on 4 vCPUs (AMD EPYC).", "PBE0 single points without and with spin–orbit coupling, in the DFT code, 3 runs (4 to 9 atoms): 3 to 11 s each on 4 vCPUs (AMD EPYC).", "CCSD(T) in a triple-zeta basis, and MP2 in a quadruple-zeta one, in the DFT code (9 atoms): 61 s on 16 vCPUs (AMD EPYC).", "CCSD(T) in a triple-zeta basis, and MP2 in a quadruple-zeta one, in the DFT code (5 atoms): 29 s on 8 vCPUs (AMD EPYC).", "CCSD(T) in a triple-zeta basis, and MP2 in a quadruple-zeta one, in the DFT code (4 atoms): 4 s on 4 vCPUs (AMD EPYC).", "PBE0-D3(BJ) single points of the two unrelaxed fragments, in the DFT code (5 atoms): 8 s on 4 vCPUs (AMD EPYC)."]}